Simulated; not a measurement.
{"formula": "VNi6Pd", "space_group": "P4/mmm", "property": "relaxed structure and formation energy", "method": {"name": "r²SCAN", "program": "dft", "known_error": "On magnetic metals in our tests, it missed measured formation enthalpies by 0.08 eV per atom and volumes by 2% on average. Its competing phases and elements may have used any of our builds. Put on one zero, their energies agreed within 0.13 meV per atom in nine of ten, but about one magnetic run in fifty ended in another state."}, "notes": ["A learned potential took the relaxation's first steps, and DFT finished it. No distortion of lower symmetry was looked for, except any that an order of spins or orbitals brings, so the crystal may be unstable against one.", "The hull is built from a list of measured and predicted phases of these elements, in the same method. Most of those were relaxed by a learned potential and then loosely by DFT, which in a few left the potential's cell as it was.", "In our tests the cohesive energies of 22 transition metals missed by 0.4 eV per atom on average, and a compound carries its elements' errors in proportion.", "The states at the Fermi level are averaged over about 0.1 eV.", "A label such as Ni1 counts that element's sites, in the structure's order.", "The formation energy is relative to bcc V, ferromagnetic fcc Ni and fcc Pd (ferromagnetic in r²SCAN, unlike the real metal; the moments lower that metal by about 10 meV per Pd atom).", "Our list of phases has no other structure of this formula, so none was compared."], "caution": "Some of these results are doubtful; see the notes after them.", "structure": {"cell": {"a": 5.084, "c": 3.485}, "sites": [["V", "1a", 0, 0, 0], ["Ni", "2f", 0, 0.5, 0], ["Ni", "4k", 0.241, 0.241, 0.5], ["Pd", "1c", 0.5, 0.5, 0]], "relaxed_in": "r²SCAN", "before_relaxation": {"source": "a calculated one from the Alexandria database", "space_group": "P4/mmm", "cell": {"a": 5.157, "c": 3.509}, "sites": [["V", "1a", 0, 0, 0], ["Ni", "2f", 0, 0.5, 0], ["Ni", "4k", 0.241, 0.241, 0.5], ["Pd", "1c", 0.5, 0.5, 0]]}}, "values": {"formation_energy_eV_per_atom": -0.063, "energy_above_hull_meV_per_atom": 60, "cohesive_energy_eV_per_atom": 4.65, "band_gap_eV": 0.0, "states_at_fermi_level_per_eV_per_atom": 1.17, "unenhanced_sommerfeld_coefficient_mJ_per_K2_per_mol_of_atoms": 2.75, "density_g_per_cm3": 9.39, "volume_Å3_per_atom": 11.26, "magnetic_order": "ferrimagnetic", "kind_of_order_is_decided_in_this_method": false, "net_moment_μB_per_formula_unit": 1.2, "dimensions_of_bonding": 3, "is_polar": false, "nearest_neighbours_Å": {"Ni–Ni": 2.45, "V–Ni": 2.46, "Ni–Pd": 2.54}, "neighbours": {"V": "12 Ni (8 at 2.46 and 4 at 2.54 Å) [cuboctahedron]", "Ni1": "8 Ni at 2.50 Å, 2 V at 2.54 Å and 2 Pd at 2.54 Å [cuboctahedron]", "Ni2": "8 Ni (2 at 2.45, 4 at 2.50 and 2 at 2.63 Å), 2 V at 2.46 Å and 2 Pd at 2.55 Å [cuboctahedron]", "Pd": "12 Ni (4 at 2.54 and 8 at 2.55 Å) [cuboctahedron]"}, "shortest_distances_of_other_pairs_Å": {"V–V": 3.48, "Pd–Pd": 3.48, "V–Pd": 3.6}, "lowest_mixture_of_other_formulas": [{"formula": "Ni", "share_of_atoms": 0.45}, {"formula": "VNi3", "space_group": "I4/mmm", "share_of_atoms": 0.4, "formation_energy_eV_per_atom": -0.223, "structure_is_from": "the Materials Project"}, {"formula": "VPd5", "space_group": "Cmmm", "share_of_atoms": 0.15, "formation_energy_eV_per_atom": -0.224, "structure_is_from": "Alexandria"}], "energy_above_that_mixture_meV_per_atom": 60}, "notes_on_the_results": {"notes": ["The magnetic order is undecided, since the lowest states are too close to rank with confidence. DFT often gives a metal weak moments that the real one lacks, so this one's may not be real."]}, "run_times": {"relaxation_and_ground_state": ["The learned potential PET-OMat, first guess at the structure, which DFT may not use (8 atoms): 9 s on 4 vCPUs (AMD EPYC).", "r²SCAN single point (8 atoms, 175 k-points, spin-polarised): 31 s on 4 vCPUs (AMD EPYC).", "r²SCAN single point, 4 runs (16 atoms, spin-polarised, light settings): from 58 s (180 k-points) to 8.6 min (192 k-points) on 16 vCPUs (AMD EPYC), summing to 19 min.", "r²SCAN relaxation (8 atoms, 400 k-points, spin-polarised, 5 steps): 13 s on 16 vCPUs (AMD EPYC).", "r²SCAN single point, 27 runs: from 8 s (8 atoms, 350 k-points, light settings) to 35 s (8 atoms, 350 k-points, spin-polarised, light settings) on 4 vCPUs (AMD EPYC), summing to 9.8 min.", "r²SCAN single point, 4 runs (16 atoms, spin-polarised): from 14 s (192 k-points, light settings) to 37 s (504 k-points) on 16 vCPUs (AMD EPYC), summing to 1.7 min.", "r²SCAN relaxation (16 atoms, 504 k-points, spin-polarised, 6 steps): 4.0 min on 16 vCPUs (AMD EPYC).", "r²SCAN single point with band energies (8 atoms, 1,008 k-points, bands at 228 k-points, spin-polarised): 20 s on 16 vCPUs (AMD EPYC).", "Together these used 7.3 vCPU-hours."]}}